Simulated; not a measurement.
{"series": "Substitutes for Ga, and its vacancy, at the perfect 60° dislocation (Ga core) in GaP", "what_changes": "the defect", "about": "These values are gathered from the members' own records, and the series may have further members that aren't given here. A pair of members is compared in the methods that have both. The methods disagree on it if two put it in opposite orders, each by more than any stated margin, and it's otherwise too close to tell if one is within that margin. Signs are counted likewise. A percentage is null where the mean size is within the margin. Agreement between methods doesn't show that they're right.", "quantities": [{"quantity": "the binding energy at the best place found, with the Fermi level at mid-gap unless a note says otherwise, in eV (positive for attraction)", "methods_and_checks": ["Plane-wave PAW DFT, on periodic arrays of dislocations 1 to 4 nm apart. r²SCAN relaxed the structures, and the other methods are single points. This kind of calculation missed its small check against measurements. In Si, r²SCAN binds neutral O 44% and neutral B 90% more strongly than measured, and neutral Au 53% more weakly, though measurements average over sites. A weaker check of sites, mostly against images of nitride alloys, passed with 9 of 10: in eight cases in GaN, AlN and diamond (four from one experiment) r²SCAN puts the solute on the observed side of the core, as its size alone would, and in GaN it picks the dislocation that gathers more Al, but not the one that gathers more Mg. Binding energies in other hosts, and the charge levels, are unchecked."], "members": [{"member": "vacancy", "note": "Its charge is −1 at the core and −2 in the perfect crystal. Its record lists doubts.", "r²SCAN": 2.73, "HSE06": 3.05, "dielectric-dependent r²SCAN hybrid": 2.89}, {"member": "Be", "note": "Its charge is −1 at the core and −1 in the perfect crystal. Its record lists doubts.", "r²SCAN": 0.36, "HSE06": 0.39, "dielectric-dependent r²SCAN hybrid": 0.38}, {"member": "B", "r²SCAN": 0.86, "HSE06": 0.89, "dielectric-dependent r²SCAN hybrid": 0.89}, {"member": "C", "note": "Its charge is −1 at the core and +1 in the perfect crystal. The guest has left its site and is bonded to Ga, as when it changes places with a neighbour, both at the core and in the perfect crystal. Its record lists doubts.", "r²SCAN": 3.29, "HSE06": 3.14, "dielectric-dependent r²SCAN hybrid": 3.32}, {"member": "Mg", "note": "Its charge is −1 at the core and −1 in the perfect crystal. Its record lists doubts.", "r²SCAN": 0.8, "HSE06": 0.81, "dielectric-dependent r²SCAN hybrid": 0.82}, {"member": "Al", "r²SCAN": 0.04, "HSE06": 0.03, "dielectric-dependent r²SCAN hybrid": 0.04}, {"member": "Si", "note": "Its charge is −1 at the core and +1 in the perfect crystal. Its record lists doubts.", "r²SCAN": 0.86, "HSE06": 0.67, "dielectric-dependent r²SCAN hybrid": 0.8}, {"member": "P", "note": "Its charge is 0 at the core and +1 in the perfect crystal.", "r²SCAN": 3.17, "HSE06": 3.18, "dielectric-dependent r²SCAN hybrid": 3.23}, {"member": "Ti", "r²SCAN": 0.6, "HSE06": 0.6, "dielectric-dependent r²SCAN hybrid": 0.62}, {"member": "Cr", "note": "Its charge is −1 at the core and −1 in the perfect crystal. Its record lists doubts.", "r²SCAN": 0.97, "HSE06": 0.98, "dielectric-dependent r²SCAN hybrid": 0.97}, {"member": "Mn", "note": "Its charge is −1 at the core and −1 in the perfect crystal. Its record lists doubts.", "r²SCAN": 0.64, "HSE06": 0.72, "dielectric-dependent r²SCAN hybrid": 0.71}, {"member": "Ni", "note": "Its charge is 0 at the core and −1 in the perfect crystal.", "r²SCAN": 0.46, "HSE06": 0.55, "dielectric-dependent r²SCAN hybrid": 0.37}, {"member": "Cu", "note": "Its charge is −2 at the core and −2 in the perfect crystal. Its record lists doubts.", "r²SCAN": 0.85, "HSE06": 0.97, "dielectric-dependent r²SCAN hybrid": 0.9}, {"member": "Zn", "note": "Its charge is −1 at the core and −1 in the perfect crystal. Its record lists doubts.", "r²SCAN": 0.37, "HSE06": 0.43, "dielectric-dependent r²SCAN hybrid": 0.4}, {"member": "Ge", "note": "Its charge is −1 at the core and +1 in the perfect crystal. Its record lists doubts.", "r²SCAN": 1.21, "HSE06": 1.0, "dielectric-dependent r²SCAN hybrid": 1.15}, {"member": "As", "note": "Its charge is 0 at the core and +1 in the perfect crystal.", "r²SCAN": 2.93, "HSE06": 2.95, "dielectric-dependent r²SCAN hybrid": 3.01}, {"member": "Cd", "note": "Its charge is −1 at the core and −1 in the perfect crystal. Its record lists doubts.", "r²SCAN": 0.8, "HSE06": 0.82, "dielectric-dependent r²SCAN hybrid": 0.82}, {"member": "In", "r²SCAN": 0.42, "HSE06": 0.4, "dielectric-dependent r²SCAN hybrid": 0.42}, {"member": "Sn", "note": "Its charge is −1 at the core and +1 in the perfect crystal. Its record lists doubts.", "r²SCAN": 0.91, "HSE06": 0.72, "dielectric-dependent r²SCAN hybrid": 0.83}, {"member": "Au", "note": "Its charge is −2 at the core and −2 in the perfect crystal. Its record lists doubts.", "r²SCAN": 1.69, "HSE06": 1.69, "dielectric-dependent r²SCAN hybrid": 1.7}], "agreement": {"margin": 0.03, "all methods": {"on_each_member's_sign": {"agree": 19, "disagree": 0, "too_close_to_tell": 1}, "on_each_pair's_order": {"agree": 166, "disagree": 10, "too_close_to_tell": 14}}, "HSE06 against r²SCAN": {"on_each_member's_sign": {"agree": 19, "disagree": 0, "too_close_to_tell": 1}, "on_each_pair's_order": {"agree": 170, "disagree": 9, "too_close_to_tell": 11}, "mean_difference": 0.0015, "mean_absolute_difference_as_percent_of_the_mean_size": 6.6, "mean_absolute_difference_in_changes_between_members_as_percent_of_their_mean_size": 12.1}, "dielectric-dependent r²SCAN hybrid against r²SCAN": {"on_each_member's_sign": {"agree": 20, "disagree": 0}, "on_each_pair's_order": {"agree": 174, "disagree": 3, "too_close_to_tell": 13}, "mean_difference": 0.0155, "mean_absolute_difference_as_percent_of_the_mean_size": 3.7, "mean_absolute_difference_in_changes_between_members_as_percent_of_their_mean_size": 6.1}}}]}